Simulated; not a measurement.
{"formula": "Rb2OsCl6", "space_group": "I4/mmm", "property": "orbital make-up of the electronic states", "method": {"name": "r²SCAN+rVV10, with Löwdin's projections of the states", "program": "our DFT code", "known_error": "In our tests on 61 crystals, our DFT code and VASP agreed within 0.05 eV on a centre and 1 point on a share nine times in ten, but another choice of orbitals often changes a share by 10 to 60% of itself, and typically moves a centre by 0.1 eV, or by 0.3 for an early metal's d and 0.7 for a metal's p."}, "notes": ["Our DFT code projects the states on free atoms' orbitals, made orthogonal by Löwdin's method, and our own script averages over energy, so counts and shares are approximate.", "A shell's centre is the mean energy of the middle 80% of its filled states, over all its element's atoms, and its marks are the means around their 10% and 90% points. Its count includes its share of the bonds, so a formally empty shell has one too.", "Energies are from the valence-band top, and states are counted down to −12 eV, or −17 for Rb 4p and Cl 3p. A shell may have gaps between its marks, so its centre is a mean and needn't be a level. Weight in a distant band can pull a mark far out, and the centre too.", "The shares of the highest filled and the lowest empty state are means over any states that are degenerate with them. Those within 0.3 eV can differ, since a flatter band nearby can outweigh that state.", "The rest of the states lies in shells that aren't named, such as most elements' outer s, or in no orbital, as between the atoms. Most metals' empty p shells aren't projected on, so their neighbours' counts and shares take in part of that weight.", "These states are calculated without spin–orbit coupling, which would split Os 5d and Rb 4p, and could mix or swap the make-up of the band edges.", "The remaining notes are on the crystal's structure and ground state.", "The ground state's two gaps alone don't show whether spin–orbit coupling has inverted the bands.", "Without a U, the gap in r²SCAN+rVV10 of a compound with moments on an open d shell can be several times too narrow.", "With spin–orbit coupling a gap in r²SCAN+rVV10 is usually too narrow, unless the bands are inverted, so it needn't be nearer the real one than the gap without.", "The magnetic orders were compared without spin–orbit coupling, which is strong on Os, and can change which is lowest.", "r²SCAN+rVV10 can choose the wrong magnetic order, or give one to a crystal that really has none."], "caution": "The crystal's structure or ground state is in some doubt; see the notes after the results.", "structure": {"cell": {"a": 7.098, "c": 9.418}, "sites": [["Rb", "4d", 0, 0.5, 0.25], ["Os", "2a", 0, 0, 0], ["Cl", "4e", 0, 0, 0.2451], ["Cl", "8h", 0.2349, 0.2349, 0]], "relaxed_in": "r²SCAN+rVV10", "starting_structure": "a calculated one, made by putting other elements into a structure from the Materials Project or the Crystallography Open Database and relaxing it with the learned potential PET-OMat"}, "values": {"filled_shells": {"Rb 4p": {"electrons_per_atom": 6.0, "centre_eV": -10.23, "lower_mark_eV": -10.3, "upper_mark_eV": -10.2}, "Os 5d": {"electrons_per_atom": 6.0, "centre_eV": -3.69, "lower_mark_eV": -5.7, "upper_mark_eV": -0.4}, "Cl 3p": {"electrons_per_atom": 5.5, "centre_eV": -3.43, "lower_mark_eV": -5.5, "upper_mark_eV": -2.0}}, "shares_within_0.3_eV_of_the_valence_band_top_percent": {"Os 5d": 65, "Cl 3p": 33, "the rest": 2}, "shares_within_0.3_eV_of_the_conduction_band_bottom_percent": {"Os 5d": 70, "Cl 3p": 27, "the rest": 3}, "shares_of_the_highest_filled_state_percent": {"Os 5d": 64, "Cl 3p": 36, "the rest": 1}, "shares_of_the_lowest_empty_state_percent": {"Os 5d": 71, "Cl 3p": 24, "the rest": 4}}, "ground_state": {"method": "r²SCAN+rVV10", "program": "our DFT code", "energy_above_hull_meV_per_atom": 0, "magnetic_order": "antiferromagnetic"}, "notes_on_the_results": {"notes": ["The highest energy at which Rb 4p holds most of the states is −10.16 eV, and the next band begins 3.55 eV above that.", "The remaining notes are on the crystal's structure and ground state.", "The crystal's relaxation began in space group Fm-3m with 9 atoms in the primitive cell, and didn't keep that symmetry.", "By the formula's charges, its Os has four 5d electrons, and in an octahedron spin–orbit coupling usually leaves such an ion with no moment (J = 0). So the real crystal may well have no moments on Os, and no order of them. In our tests K₂OsBr₆ and Ba₂YIrO₆ kept their moments even with the coupling, though both are really non-magnetic (Warzanowski et al., doi:10.1103/PhysRevB.108.125120, 2023; and Hammerath et al., arXiv:1707.06027, 2017)."]}, "run_times": {"this_property": ["Our DFT code, r²SCAN+rVV10 single point with density of states (18 atoms, 48 k-points, 384-point k-mesh for the density of states, spin-polarised): 29 s on 16 vCPUs (Intel Xeon)."]}}